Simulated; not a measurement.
{"material": "amorphous SiO₂/largely crystalline HfO₂ with an oxide layer of 50% Al and 50% W", "family": "dipole layers between amorphous silica and largely crystalline hafnia", "design": {"dopant": "Al", "codopant": "W", "share": 50}, "added_cations_1e14_per_cm2": {"Al": 3.63, "W": 3.63}, "method": "Learned potentials made this structure. NEP89 quenched the two films, and PET-MAD relaxed them, and then, with every mass set to 25 u, melted the middle of the stack at 5000 K, held it at 3200 K for 4.5 ps, cooled it to 1400 K in 9 ps and then to 100 K, and relaxed it. r²SCAN at 500 eV (PAW, Γ point, dipole correction) then relaxed it for up to 12 steps, towards 0.12 eV/Å. Atoms tagged 0 stayed where the potentials put them, and those tagged 2 moved as one body. The undoped stacks' and crystalline oxides' values were calculated beforehand in the DFT code, with the same PAW files. A threshold shift is the vacuum step of a blank, which is the same stack with a layer of HfO₂, less this stack's.", "check_against_measurements": "This method missed its check: for six elements, differences between mean shifts were 0.32 V off, where 0.25 was allowed and predicting no change gives 0.44. That supports a large change's direction, and not its size. The other quantities are unchecked. Measured with Al alone, in other stacks: +40 mV for each 10¹⁴/cm² (Suarez-Segovia et al., IEEE Electron Device Letters), and +0.12 V for 0.56 nm of its oxide (Zheng et al., IEEE Transactions on Electron Devices, 2022). No measured shift was compared for W.", "limits": "There is no silicon channel, gate metal or fixed charge, and the layer was put at the interface by hand. The potentials have no explicit long-range electrostatics. PET-MAD's energies favour large dipoles more than r²SCAN's do, so it probably exaggerates differences between layers. The slab's free faces can set its gap. The melt's height is fixed by an assumed volume for each oxide, which the added thickness mostly repeats.", "note": "This is one small glass. Its step scatters from glass to glass by 0.6 to 1.2 V, depending on the layer, so only the mean of many is a prediction. A state's shares are as the DFT code divides it among the atoms, and another division would give other shares.", "zero_of_the_shifts": "The blank only adds HfO₂ to HfO₂, which should shift nothing, yet its vacuum step lies 0.26 ± 0.05 V from that of the stack with no layer, for an unknown cause. So the zero of these shifts is unsure by about that much, and those from the blank were mostly more negative than the measured ones.", "threshold_shift_of_all_cells_V": {"mean": 0.095, "standard_error": 0.073, "cells": 124, "mean_from_the_stack_with_no_layer": 0.362}, "r2SCAN": {"vacuum_step_hafnia_less_silica_eV": -0.158, "slab_gap_eV": 3.053, "highest_filled_state_shares": {"Si": 0.0, "O": 0.95, "Hf": 0.05, "W": 0.0, "Al": 0.0}, "lowest_empty_state_shares": {"Si": 0.0, "O": 0.41, "Hf": 0.07, "W": 0.51, "Al": 0.01}, "threshold_shift_V": -1.759, "largest_force_left_eV_per_angstrom": 0.106, "dopants": {"Al": {"effective_coordination_number": 3.83, "oxygen_bond_angstrom": 1.751, "share_of_its_oxygens_on_Si": 0.23, "share_of_its_oxygens_on_Hf": 0.31}, "W": {"effective_coordination_number": 4.48, "oxygen_bond_angstrom": 1.834, "share_of_its_oxygens_on_Si": 0.0, "share_of_its_oxygens_on_Hf": 0.7}}, "Si_O_Si_bridges": 47, "oxygens_on_one_Si": 2, "O_O_bonds": 0}, "structure_from_the_learned_potentials": {"cell_angstrom": [10.5, 10.5, 30.0], "elements": "Si Si O O Si O Si O O O O O Si O O O Si O O O O Si O O Si O O O O O Si O O O O O O Si O O Si O O O Si O O O O O O Si O Si O O O Si O Si Si O Si Si Si Si Si O Si O Si O O O O Hf O Hf O O Hf O O Hf Hf Hf O Hf Hf O Hf O O O O O O O O Hf Hf O O O Hf Hf O Hf O O O O O Hf O O Hf Hf O O O Hf O O O O O Hf O O O Hf Hf O O O O Hf Hf Hf O O O O W Al Al O O O O O O O Al O W O O O W Al W O O O O O O O", "tags": "11101100101010010100111100111001100011101110011100100000011110100000011022212222111112112111122221212221221222112112221111211121112221221121212111111111111111111111111111", "positions_angstrom": [[9.817, 7.532, 11.83], [9.948, 4.671, 11.518], [9.526, 7.625, 10.224], [8.092, 8.083, 7.964], [0.204, 2.887, 9.275], [8.381, 7.738, 12.57], [3.524, 4.917, 7.99], [3.116, 3.634, 7.045], [1.665, 9.893, 10.538], [4.098, 6.416, 5.498], [4.121, 3.3, 11.56], [0.769, 2.7, 6.069], [1.242, 9.958, 12.138], [2.774, 8.664, 6.468], [2.64, 6.227, 7.631], [7.61, 1.427, 9.928], [5.498, 5.743, 6.13], [0.218, 4.302, 10.111], [1.29, 6.825, 5.542], [4.812, 10.078, 6.062], [3.814, 8.481, 10.867], [4.427, 4.712, 10.786], [1.643, 1.437, 19.871], [3.806, 0.602, 10.962], [6.309, 0.128, 6.256], [5.06, 5.32, 7.636], [5.65, 8.097, 12.742], [4.249, 6.021, 11.657], [3.392, 4.657, 9.556], [6.863, 2.955, 7.699], [2.055, 2.389, 7.025], [5.182, 2.097, 9.442], [3.298, 7.411, 13.536], [10.346, 6.828, 7.883], [1.585, 2.335, 8.583], [8.13, 5.674, 8.977], [2.433, 9.954, 13.17], [7.371, 0.774, 11.379], [5.993, 1.566, 11.958], [6.619, 6.899, 6.074], [9.991, 1.867, 11.969], [10.205, 1.811, 10.362], [6.787, 7.05, 10.685], [3.594, 10.123, 8.497], [2.75, 7.057, 6.237], [10.483, 6.072, 12.114], [5.975, 4.608, 10.294], [7.136, 9.696, 11.296], [6.418, 1.572, 5.497], [9.166, 7.465, 5.642], [10.177, 3.39, 12.501], [3.431, 10.082, 6.89], [10.021, 4.987, 6.132], [7.791, 7.989, 6.357], [2.642, 0.963, 6.527], [6.151, 4.342, 5.523], [6.517, 0.387, 7.841], [4.161, 7.548, 12.21], [0.26, 8.7, 12.341], [3.236, 9.832, 10.114], [4.671, 1.918, 10.954], [9.66, 3.036, 8.052], [7.281, 5.532, 10.344], [9.029, 7.041, 8.803], [10.364, 6.546, 6.272], [6.956, 3.012, 6.066], [6.589, 1.735, 8.726], [8.534, 3.008, 5.67], [9.867, 3.431, 6.477], [0.519, 0.842, 12.588], [7.004, 8.16, 11.849], [7.341, 9.453, 5.804], [6.017, 7.391, 24.497], [8.409, 9.14, 22.49], [3.209, 0.39, 24.445], [0.363, 2.964, 19.609], [5.688, 2.14, 22.686], [9.826, 0.386, 22.975], [6.016, 0.391, 24.497], [3.16, 9.141, 22.488], [9.135, 1.066, 17.264], [9.604, 0.533, 20.841], [8.975, 2.302, 18.886], [3.463, 2.173, 20.238], [7.929, 1.83, 20.559], [7.16, 9.14, 24.075], [2.263, 7.097, 19.096], [6.083, 10.484, 19.101], [4.575, 7.39, 22.97], [6.606, 3.189, 14.364], [9.885, 9.293, 19.782], [1.214, 5.609, 16.788], [5.166, 8.658, 19.014], [5.688, 5.64, 22.685], [3.159, 2.141, 22.488], [0.767, 0.387, 24.501], [3.159, 5.643, 22.488], [2.199, 8.089, 16.306], [8.457, 3.891, 24.449], [8.658, 5.55, 20.283], [1.912, 5.637, 24.075], [6.016, 3.891, 24.499], [0.437, 9.139, 22.687], [4.118, 7.332, 20.932], [7.162, 5.639, 24.076], [1.912, 2.138, 24.075], [2.032, 4.007, 20.035], [7.161, 2.139, 24.076], [0.767, 3.888, 24.503], [3.207, 3.89, 24.444], [6.961, 5.941, 19.258], [1.232, 9.186, 20.263], [8.409, 2.141, 22.491], [5.906, 4.104, 19.196], [9.814, 4.869, 18.695], [3.209, 7.39, 24.446], [9.824, 7.388, 22.976], [4.576, 3.891, 22.971], [4.175, 0.282, 20.603], [7.323, 3.836, 20.548], [7.426, 8.387, 15.032], [3.159, 5.688, 20.204], [0.437, 5.638, 22.689], [4.482, 3.946, 20.739], [2.903, 9.98, 18.295], [9.28, 9.951, 15.985], [0.436, 2.138, 22.69], [5.734, 7.098, 17.97], [9.77, 3.895, 20.972], [9.442, 7.414, 20.637], [0.768, 7.388, 24.5], [1.913, 9.137, 24.074], [9.824, 3.888, 22.976], [6.072, 10.042, 16.953], [8.458, 7.39, 24.45], [8.458, 0.389, 24.448], [4.134, 9.593, 14.956], [3.151, 8.962, 20.197], [4.576, 0.392, 22.972], [10.276, 4.388, 16.849], [5.687, 9.141, 22.685], [6.84, 0.232, 20.849], [8.409, 5.642, 22.49], [4.498, 5.584, 18.666], [5.982, 9.375, 15.359], [3.054, 0.432, 14.446], [5.671, 1.81, 13.789], [0.731, 2.669, 17.58], [3.363, 2.104, 18.177], [2.119, 0.79, 15.941], [5.046, 7.599, 16.063], [8.518, 1.294, 12.352], [10.249, 8.035, 17.847], [7.614, 7.53, 17.378], [3.436, 7.929, 15.192], [9.807, 7.154, 15.294], [7.407, 3.393, 15.976], [8.328, 4.839, 11.376], [7.201, 1.763, 16.776], [4.011, 1.776, 14.016], [2.015, 0.906, 17.736], [1.406, 7.195, 17.513], [9.02, 8.193, 16.387], [0.29, 0.15, 18.125], [8.447, 4.916, 16.034], [9.262, 2.661, 15.909], [6.414, 0.307, 14.318], [5.832, 2.04, 19.253], [8.127, 10.24, 18.614], [6.231, 4.143, 17.146]]}, "structure_after_r2SCAN": {"cell_angstrom": [10.5, 10.5, 30.0], "elements": "Si Si O O Si O Si O O O O O Si O O O Si O O O O Si O O Si O O O O O Si O O O O O O Si O O Si O O O Si O O O O O O Si O Si O O O Si O Si Si O Si Si Si Si Si O Si O Si O O O O Hf O Hf O O Hf O O Hf Hf Hf O Hf Hf O Hf O O O O O O O O Hf Hf O O O Hf Hf O Hf O O O O O Hf O O Hf Hf O O O Hf O O O O O Hf O O O Hf Hf O O O O Hf Hf Hf O O O O W Al Al O O O O O O O Al O W O O O W Al W O O O O O O O", "tags": "11101100101010010100111100111001100011101110011100100000011110100000011022212222111112112111122221212221221222112112221111211121112221221121212111111111111111111111111111", "positions_angstrom": [[9.853, 7.515, 11.82], [9.948, 4.636, 11.523], [9.552, 7.62, 10.212], [8.092, 8.083, 7.964], [0.205, 2.872, 9.274], [8.409, 7.733, 12.529], [3.524, 4.917, 7.99], [3.116, 3.634, 7.045], [1.716, 9.857, 10.542], [4.098, 6.416, 5.498], [4.158, 3.257, 11.565], [0.769, 2.7, 6.069], [1.313, 9.916, 12.149], [2.774, 8.664, 6.468], [2.64, 6.227, 7.631], [7.655, 1.429, 9.889], [5.498, 5.743, 6.13], [0.215, 4.281, 10.111], [1.29, 6.825, 5.542], [4.812, 10.078, 6.062], [3.865, 8.43, 10.84], [4.456, 4.657, 10.772], [1.982, 1.114, 19.831], [3.876, 0.539, 10.981], [6.309, 0.128, 6.256], [5.06, 5.32, 7.636], [5.704, 8.063, 12.719], [4.308, 5.978, 11.623], [3.404, 4.626, 9.55], [6.863, 2.955, 7.699], [2.055, 2.389, 7.025], [5.197, 2.062, 9.468], [3.373, 7.312, 13.522], [10.346, 6.828, 7.883], [1.585, 2.335, 8.583], [8.13, 5.674, 8.977], [2.522, 9.858, 13.154], [7.437, 0.721, 11.318], [6.084, 1.507, 11.938], [6.619, 6.899, 6.074], [10.057, 1.807, 11.956], [10.246, 1.768, 10.346], [6.796, 7.016, 10.659], [3.594, 10.123, 8.497], [2.75, 7.057, 6.237], [10.492, 6.042, 12.099], [5.997, 4.556, 10.261], [7.158, 9.651, 11.19], [6.418, 1.572, 5.497], [9.166, 7.465, 5.642], [10.172, 3.338, 12.482], [3.431, 10.082, 6.89], [10.021, 4.987, 6.132], [7.791, 7.989, 6.357], [2.642, 0.963, 6.527], [6.151, 4.342, 5.523], [6.517, 0.387, 7.841], [4.213, 7.499, 12.192], [0.296, 8.682, 12.332], [3.28, 9.796, 10.118], [4.724, 1.866, 10.998], [9.66, 3.036, 8.052], [7.287, 5.497, 10.339], [9.029, 7.041, 8.803], [10.364, 6.546, 6.272], [6.956, 3.012, 6.066], [6.589, 1.735, 8.726], [8.534, 3.008, 5.67], [9.867, 3.431, 6.477], [0.64, 0.835, 12.572], [7.038, 8.139, 11.799], [7.341, 9.453, 5.804], [6.346, 7.094, 24.442], [8.738, 8.843, 22.435], [3.538, 0.093, 24.39], [0.678, 2.63, 19.602], [6.017, 1.844, 22.631], [10.155, 0.09, 22.92], [6.345, 0.094, 24.442], [3.488, 8.845, 22.433], [9.423, 0.724, 17.209], [9.935, 0.259, 20.776], [9.3, 1.972, 18.833], [3.772, 1.893, 20.224], [8.229, 1.562, 20.51], [7.489, 8.843, 24.02], [2.557, 6.768, 19.047], [6.394, 10.176, 19.074], [4.904, 7.094, 22.916], [6.886, 2.951, 14.318], [10.181, 8.993, 19.749], [1.516, 5.35, 16.727], [5.49, 8.342, 18.944], [6.017, 5.343, 22.63], [3.488, 1.845, 22.433], [1.096, 0.09, 24.446], [3.488, 5.347, 22.433], [2.389, 7.885, 16.31], [8.786, 3.594, 24.394], [8.966, 5.265, 20.232], [2.241, 5.341, 24.02], [6.345, 3.595, 24.444], [0.766, 8.842, 22.632], [4.428, 7.026, 20.866], [7.49, 5.343, 24.021], [2.241, 1.841, 24.02], [2.347, 3.679, 20.064], [7.49, 1.842, 24.021], [1.096, 3.592, 24.448], [3.536, 3.593, 24.389], [7.247, 5.687, 19.238], [1.543, 8.87, 20.176], [8.738, 1.845, 22.436], [6.24, 3.816, 19.146], [10.106, 4.576, 18.646], [3.538, 7.094, 24.392], [10.153, 7.091, 22.921], [4.904, 3.594, 22.916], [4.517, -0.013, 20.543], [7.647, 3.57, 20.498], [7.644, 8.198, 15.009], [3.474, 5.38, 20.155], [0.766, 5.341, 22.634], [4.819, 3.658, 20.68], [3.234, 9.698, 18.257], [9.586, 9.656, 15.907], [0.765, 1.842, 22.636], [6.016, 6.776, 17.9], [10.077, 3.603, 20.918], [9.776, 7.112, 20.599], [1.097, 7.091, 24.445], [2.242, 8.84, 24.02], [10.153, 3.591, 22.921], [6.31, 9.818, 16.897], [8.787, 7.094, 24.395], [8.787, 0.092, 24.393], [4.309, 9.413, 14.931], [3.465, 8.667, 20.152], [4.905, 0.095, 22.918], [10.638, 4.076, 16.832], [6.016, 8.844, 22.63], [7.21, -0.093, 20.783], [8.738, 5.346, 22.436], [4.799, 5.261, 18.589], [6.181, 9.145, 15.309], [3.259, 0.259, 14.421], [5.868, 1.616, 13.799], [1.139, 2.427, 17.603], [3.734, 1.804, 18.171], [2.376, 0.585, 15.931], [5.253, 7.393, 15.992], [8.608, 1.157, 12.302], [10.499, 7.725, 17.809], [7.873, 7.141, 17.24], [3.617, 7.763, 15.192], [10.047, 6.924, 15.191], [7.767, 3.111, 15.904], [8.33, 4.809, 11.372], [7.522, 1.482, 16.681], [4.201, 1.609, 13.976], [2.342, 0.638, 17.732], [1.667, 6.916, 17.494], [9.286, 7.911, 16.34], [0.609, -0.117, 18.081], [8.852, 4.593, 15.902], [9.618, 2.334, 15.896], [6.581, 0.08, 14.234], [6.252, 1.746, 19.208], [8.434, 9.855, 18.514], [6.647, 3.893, 17.109]]}, "run_times": ["melt and quench of 2 cells with the learned potential PET-MAD, 64 runs (170 atoms): 2,884 to 5,459 s each on 4 vCPUs (AMD EPYC).", "r²SCAN relaxation, 127 runs (170 atoms): 126 to 1,342 s each on 16 vCPUs (AMD EPYC, Intel Xeon).", "HSE06 single point, 4 runs (170 atoms): 478 to 1,537 s each on 16 vCPUs (AMD EPYC, Intel Xeon)."]}